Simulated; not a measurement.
{"formula": "Sr2PdCuSb2", "space_group": "P-6m2", "property": "Bader charges", "method": {"name": "r²SCAN+rVV10, with Bader's analysis of the density", "program": "our DFT code", "known_error": "In our tests on over 100 crystals, our DFT code's and VASP's mean charges of an element differed by 0.01 e in the median, and by about 0.3 e at most, in perchlorates, where our DFT code's match a calculation with all the electrons."}, "notes": ["Sites are numbered by element in the order of the structure's list, and are given only where an element's atoms differ by 0.05 e or more.", "A Bader charge is not an oxidation state: in a salt it's usually smaller, and in an alloy it also counts how the atoms share the space.", "Our own script averages the atoms' charges, and gives any maximum of the density on a bond between two like atoms of a non-metal or metalloid to those atoms.", "Electrons between the atoms, as in an electride, count as an atom's unless the density has a maximum there.", "The values leave out spin–orbit coupling."], "values": {"mean_charges_e": {"Sr": 1.43, "Pd": -0.82, "Cu": -0.27, "Sb": -0.88}, "charges_of_unlike_sites_e": {"Sb1": -1.09, "Sb2": -0.68}, "mean_basin_volumes_Å3": {"Sr": 19.9, "Pd": 26.3, "Cu": 20.7, "Sb": 35.8}}, "structure": {"cell": {"a": 4.495, "c": 9.052}, "sites": [["Sr", "2g", 0, 0, 0.2487], ["Pd", "1c", "1/3", "2/3", 0], ["Cu", "1f", "2/3", "1/3", 0.5], ["Sb", "1d", "1/3", "2/3", 0.5], ["Sb", "1e", "2/3", "1/3", 0]], "relaxed_in": "r²SCAN+rVV10", "starting_structure": "a calculated one from the Open Quantum Materials Database"}, "ground_state": {"method": "r²SCAN+rVV10", "program": "our DFT code", "energy_above_hull_meV_per_atom": 0, "magnetic_order": "none"}, "run_times": {"this_property": ["Our DFT code, r²SCAN+rVV10 single point with Bader charges (6 atoms, 726 k-points): 27 s on 4 vCPUs (AMD EPYC)."]}}